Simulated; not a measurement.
{"formula": "LuNi2B2C", "space_group": "I4/mmm", "property": "the elastic constants, and the bulk, shear and Young's moduli, in HSE06+D3", "method": {"name": "small strains in HSE06, starting from the crystal as relaxed in HSE06+D3", "program": "dft", "run_in": "HSE06+D3", "in_general": "The crystal is relaxed in HSE06, with D3 dispersion if its ground state is in HSE06+D3 or has layers, chains or molecules, and strained slightly along each independent direction, in its magnetic order. Each cell's atoms are relaxed on a coarse k-mesh, and r²SCAN's change of stress on a fine one corrects for that, except in magnetic, correlated or nearly gapless insulators. The moduli are Hill's means at 0 K. The DFT code relaxes the crystal and each strained cell's atoms, and gives the stresses. Our own scripts combine them and fit the constants."}, "caution": "Some of these results are doubtful; see the notes after them.", "values": {"bulk_modulus_in_HSE06+D3_in_GPa": 214, "shear_modulus_in_HSE06+D3_in_GPa": 81, "Young's_modulus_in_HSE06+D3_in_GPa": 217}, "structure": {"cell": {"a": 3.428, "c": 10.27}, "sites": [["Lu", "2a", 0, 0, 0], ["Ni", "4d", 0, 0.5, 0.25], ["B", "4e", 0, 0, 0.3565], ["C", "2b", 0, 0, 0.5]], "relaxed_in": "HSE06+D3", "starting_structure": "a calculated one from the Materials Project"}, "notes_on_the_results": {"notes": ["The DFT code strained the relaxed crystal in HSE06+D3. Its largest moment is 0.17 μB. Its stresses are corrected for a coarse k-mesh by runs of r²SCAN+rVV10. r²SCAN has next to no gap there, so that correction is rough.", "Elastic constants in GPa (atoms relaxed under strains of about 2%, x along a and y in the plane of a and b): C₁₁ = 307, C₁₂ = 176, C₁₃ = 164, C₃₃ = 301, C₄₄ = 69.2, C₆₆ = 153.", "A polycrystal, by Hill's mean: bulk modulus 214 GPa, shear modulus 81.4 GPa, Young's modulus 217 GPa, Poisson's ratio 0.33.", "With 486 k-points on the coarse mesh in place of 243, the bulk and shear moduli are 213 and 79.9 GPa, and single strains' stiffnesses move by up to 5%.", "Held at the hybrid's lattice and not its own, and with its atoms relaxed, r²SCAN+rVV10 gives a bulk modulus of 230 GPa and a shear modulus of 82.3 GPa."], "on_the_method": {"caveats": ["The DFT code strained the relaxed crystal in HSE06+D3. Its largest moment is 0.17 μB. Its stresses are corrected for a coarse k-mesh by runs of r²SCAN+rVV10.", "r²SCAN has next to no gap there, so that correction is rough.", "With 486 k-points on the coarse mesh in place of 243, the bulk and shear moduli are 213 and 79.9 GPa, and single strains' stiffnesses move by up to 5%."]}}, "run_times": {"this_calculation": ["r²SCAN+rVV10 relaxation in a fixed cell for the elastic constants, 10 runs (6 atoms, 20×20×20 k-mesh, spin-polarised): from 2.1 min (3 steps) to 12 min (4 steps) on 16 vCPUs, summing to 60 min.", "HSE06+D3 relaxation in a fixed cell for the elastic constants, 7 runs (6 atoms, 243 k-points, spin-polarised): from 1.8 min to 6.6 min (both of those: 4 steps) on 16 vCPUs, summing to 29 min.", "r²SCAN+rVV10 single point for the elastic constants, 14 runs (6 atoms): from 11 s (243 k-points) to 77 s (486 k-points, spin-polarised) on 4 vCPUs, summing to 9.1 min.", "r²SCAN+rVV10 single point for the elastic constants, 8 runs (6 atoms, 20×20×20 k-mesh): from 15 s to 3.8 min (spin-polarised) on 16 vCPUs, summing to 16 min.", "HSE06+D3 single point for the elastic constants, 4 runs (6 atoms, 486 k-points): from 80 s to 5.0 min (spin-polarised) on 16 vCPUs (AMD EPYC), summing to 15 min.", "Together these used 33 vCPU-hours."]}}